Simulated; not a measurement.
{"formula": "La2RhTe", "space_group": "P2_1/m", "property": "plasma frequency and Fermi velocity", "method": {"name": "r²SCAN+rVV10", "program": "The DFT code and BoltzTraP2 26.3.1", "known_error": "In our tests on 28 metals, its plasma frequencies missed the measured ones by 13% in the median and were mostly too high, most of all in the magnets Fe and FeSn, at 1.7 and 2.6 times the measured."}, "notes": ["BoltzTraP2 interpolated the bands from 250 irreducible k-points. The sums over the Fermi surface are at 300 K, without spin–orbit coupling. The plasma frequency is Drude's, unscreened. All electrons are taken to have one mean free path λ, which isn't calculated. Correlations that make electrons heavier are left out."], "structure": {"cell": {"a": 6.271, "b": 4.296, "c": 8.747, "beta": 96.48}, "sites": [["La", "2e", 0.21, 0.25, 0.1249], ["La", "2e", 0.2849, 0.25, 0.7046], ["Rh", "2e", 0.6893, 0.25, 0.0729], ["Te", "2e", 0.7662, 0.25, 0.5889]], "relaxed_in": "r²SCAN+rVV10", "starting_structure": "a calculated one from the Alexandria database"}, "values": {"plasma_frequency_eV": 3.02, "rms_fermi_velocity_1e5_m_per_s": 4.68, "resistivity_times_mean_free_path_1e-16_ohm_m2": 25.8, "lowest_plasma_frequency_eV": 2.56, "highest_plasma_frequency_eV": 3.74, "resistivity_times_mean_free_path_along_best_axis_1e-16_ohm_m2": 16.7, "resistivity_times_mean_free_path_along_worst_axis_1e-16_ohm_m2": 36.9}, "ground_state": {"method": "r²SCAN+rVV10", "program": "dft", "energy_above_hull_meV_per_atom": 61, "magnetic_order": "none"}, "notes_on_the_results": {"notes": ["The plasma frequency is 3.74 eV at 14° from a, 2.62 at 14° from the normal to the ab plane and 2.56 along b, with a root mean square of 3.02. On their own k-mesh, these sums have 0.47 states per eV and atom at the Fermi level.", "The resistivity times λ is 16.7 × 10⁻¹⁶ Ω m² at 12° from a, 34.1 at 12° from the normal to the ab plane and 36.9 along b, with a harmonic mean of 25.8."]}, "run_times": {"this_property": ["r²SCAN+rVV10 single point with band energies, 3 runs (8 atoms, 200 k-points): from 12 s (bands at 99 k-points) to 19 s (bands at 320 k-points) on 16 vCPUs (AMD EPYC), summing to 44 s.", "BoltzTraP2, band interpolation and Boltzmann transport, 2 runs (8 atoms, 4 bands): 3 s (99 irreducible k-points) and 3 s (250 irreducible k-points) on 4 vCPUs (AMD EPYC).", "Together these used 12 vCPU-minutes."]}}